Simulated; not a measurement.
{"subject": "A step of wet etching: the Si–N bond of Si(OH)₃–NHSi(CH₃)₃, attacked in water by F⁻, with 3 further water molecules", "context": "The cluster is a free molecule that stands for one site of SiCN, with no lattice to hold it. The etchant is met in ammonium fluoride and buffered HF. Clusters and etchants are crossed systematically, so this needn't be a workable etch, and one step's rate isn't a film's etch rate.", "cluster_smiles": "C[Si](C)(C)[NH:2][Si:1](O)(O)O", "etchant_smiles": "[F-:3]", "numbered_atoms": "1 is the centre, 2 leaves it, and 3 or an atom like it attacks. Protons on N, O, S and halogens are free to move, so the names are of the starting forms.", "total_charge": -1, "method": {"search": "A learned potential (OrbMol-v2), with a correction for the solvent that we fitted to DFT, searched at random for the complexes, intermediates and saddles, with protons passing directly or by way of the other molecules. It kept only paths on which the named etchant breaks the named bond, though a water may bind the centre too, and which leave the cluster's other bonds whole. So an attack by another of the molecules, on another bond or on a capping group may be faster. Most of that search ran on a quicker network that we taught to copy the potential, which then refined the lowest. All structures are closed shells, so no path by way of radicals, or of the solid's own electrons and holes, was searched.", "structures_and_vibrations": "B3LYP-D4 in PySCF, in a C-PCM continuum of water with SMD's radii (but at least 2 Å for metals), then converged the lowest candidates, followed each saddle downhill to both its ends by relaxations in short steps, and gave the vibrations, by differences of its forces. Its basis is def2-SVP on H to F, and def2-TZVP on heavier atoms without the main groups' f functions, with diffuse functions on N, chalcogens and halogens. Every structure, vibration and energy here is from DFT or beyond. ", "energies": "Final energies are single points by PySCF, in the def2-TZVPD basis with density fitting, in SMD's continuum of water at 25 °C, with SMD18's radii for Br and I and at least 2 Å for each metal. Elements past Kr have def2's scalar-relativistic core potentials, and there is no other relativity, no spin–orbit coupling and no counterpoise correction. The second continuum is C-PCM, with 1.2 times the van der Waals radii (1.32 Å for H, and at least 2.4 Å for metals) and no surface tensions. The values in a vacuum are on the same structures. There most ions with two or more negative charges don't bind their last electrons, which only the basis holds in. CCSD(T) is a composite estimate of its basis limit in a vacuum, with ωB97M-V's solvation energy added: Hartree–Fock in quadruple zeta, MP2's correlation extrapolated from triple and quadruple zeta (both by PySCF), and Psi4's DLPNO-CCSD(T) less its local MP2 in triple zeta, with its normal cut-offs, but for a tight one on pairs and looser ones on triples. The bases are jun-cc-pV(n+d)Z for H, B to F and Al to Cl, cc-pwCVnZ for the d block, and aug-cc-pwCVnZ less its highest diffuse shell for the heavier p block, with core potentials from Cu on. The d block's outer cores and the heavier p block's d shells are correlated, and other cores are frozen. On 14 small reactions of ours, the local approximation was 0.014 eV (0.6% of their mean size) from canonical CCSD(T) on average, and at most 0.04 eV (3%), and bound every complex a little too weakly.", "charges_and_bond_orders": "Charges, Wiberg's bond orders (both in intrinsic atomic orbitals) and frontier levels are ωB97M-V's in SMD. Atoms are numbered by their lines in that point's own structure, and angles are in degrees.", "free_energies": "A free energy adds to each method's energy the zero-point and thermal terms of a rigid rotor and harmonic oscillator, with Grimme's free-rotor entropy for soft modes, at 1 mol/L. Each state is the lowest arrangement that was found for it, with no symmetry number or entropy of conformers, so values are for one bond. Changes of conformer and of hydrogen bonds, the moves of protons away from an intermediate's centre or within the reactants' and products' complexes, and a metal's uptake of water are all taken to be fast.", "barriers_and_rates": "The barrier is the largest rise in free energy along the path, from the separate reactants, their complex, or any intermediate that is reached before that rise's top. B3LYP-D4, with estimated thermal terms, judges which minima off the path are so reached. But where such a minimum seemed deep enough to raise the barrier, and its way in lay within about 30 kJ/mol of that top, ωB97M-V at 25 °C settles it for all methods. Every method's barrier is along the path that is lowest by ωB97M-V, which needn't be its own lowest. Rates are Eyring's, with no tunnelling or recrossing. The continuum is that of pure water at 25 °C at every temperature, which is a rough stand-in for a hot or concentrated bath, and its own entropy is counted in the energy. Bringing molecules together costs a gas's entropy here, so a barrier from the separate reactants probably grows too fast with temperature, by roughly 15 kJ/mol in 100 K, and these rates give no reliable activation energy."}, "known_errors": "These calculations missed their check against measurements, in every method. On 31 measured rates of molecules in water, ωB97M-V's barriers are 13 kJ/mol (17%) off on average, which is over a hundredfold in rate. It orders 49 of 53 clearly different pairs of molecules' rates rightly, but its differences are about as far off as the measured ones are large. Against 19 etch rates of Si, Ge and their compounds, each taken as one site's barrier, it's 27 kJ/mol (30%) off, and orders only 16 of 21 clear pairs rightly, so it doesn't predict selectivities. Its 22 activation energies are 30 kJ/mol (51%) too low on average. No molecule tested an oxidation, fluoride's attack on Si, or any bond of Si or Ge but Si–O, and nothing tested HfO₂, ZrO₂, a low-k film or any III–V compound but AlN. For Si–N bonds, ωB97M-V's barriers are 38 kJ/mol (40%) too low on average against six etch rates of silicon nitride, and they wrongly make it faster than silica in dilute HF. In our own tests, three new searches in place of the one, with an earlier and less thorough way of following them up, moved 102 barriers by 4 kJ/mol (6%) on average, 13 of them by over 10, and by at most 26. Converging and vibrating the structures again in a triple-zeta basis on every atom moved 21 smaller cases' barriers by 1.2 kJ/mol (1.4%) on average, and by at most 4. The forces leave out the grid's response. Adding it, on a finer grid, moved 34 structures' free energies by 0.3 kJ/mol on average (0.4% of a typical barrier), and by at most 3.", "separate_reactants": {"about": "The zero of every level is the cluster alone at 1 mol/L, and the etchant together with its waters at 1 mol/L, each in the continuum.", "cluster": {"centre": "Si6", "centre's_charge": 1.9, "centre's_neighbours": [{"atoms": "Si6–N5", "group": "NH(Si), which leaves", "length_ang": 1.694, "bond_order": 0.82, "charge": -1.2, "hydrogen_bonds_accepted": 0}, {"atoms": "Si6–O7", "group": "OH", "length_ang": 1.649, "bond_order": 0.74, "charge": -0.92, "hydrogen_bonds_accepted": 0, "angle_from_the_leaving_atom": 105}, {"atoms": "Si6–O8", "group": "OH", "length_ang": 1.648, "bond_order": 0.73, "charge": -0.92, "hydrogen_bonds_accepted": 0, "angle_from_the_leaving_atom": 115}, {"atoms": "Si6–O9", "group": "OH", "length_ang": 1.648, "bond_order": 0.73, "charge": -0.92, "hydrogen_bonds_accepted": 0, "angle_from_the_leaving_atom": 115}], "highest_filled_eV": -9.479, "lowest_empty_eV": 0.678}, "etchant_with_its_waters": {"molecules": "F⁻ + 3 H₂O", "highest_filled_eV": -11.043, "imaginary_modes_counted_as_real_per_cm": ["44i"]}}, "mechanism": "associative: the centre takes a new group, and the bond breaks afterwards", "lowest_path_found": [{"point": "the reactants' complex", "molecules": "Si₂C₃H₁₃NO₃ + F⁻ + 3 H₂O", "free_energy_at_25_C_kJ_per_mol": {"ωB97M-V": 17.0, "PBE0-D3(BJ)": 11.5, "r²SCAN-D4": 5.2, "LC-ωPBE-D3(BJ)": 21.3, "ωB97M-V in C-PCM": 14.3}, "energy_without_thermal_terms_by_ωB97M-V_kJ_per_mol": -67.5, "centre": "Si6", "centre's_charge": 1.88, "centre's_neighbours": [{"atoms": "Si6–N5", "group": "NH(Si), which leaves", "length_ang": 1.723, "bond_order": 0.75, "charge": -1.18, "hydrogen_bonds_accepted": 1}, {"atoms": "Si6–O7", "group": "OH", "length_ang": 1.628, "bond_order": 0.79, "charge": -0.95, "hydrogen_bonds_accepted": 0, "angle_from_the_leaving_atom": 111}, {"atoms": "Si6–O8", "group": "OH", "length_ang": 1.653, "bond_order": 0.73, "charge": -0.92, "hydrogen_bonds_accepted": 0, "angle_from_the_leaving_atom": 114}, {"atoms": "Si6–O9", "group": "OH", "length_ang": 1.64, "bond_order": 0.75, "charge": -0.95, "hydrogen_bonds_accepted": 0, "angle_from_the_leaving_atom": 108}]}, {"point": "saddle 1", "what": "Between the two ends of its descents, Si6–F10 forms.", "unstable_mode_per_cm": "139i", "that_mode_mostly_changes": ["Si6–F10"], "free_energy_at_25_C_kJ_per_mol": {"ωB97M-V": 40.3, "PBE0-D3(BJ)": 47.3, "r²SCAN-D4": 38.0, "LC-ωPBE-D3(BJ)": 47.7, "ωB97M-V in C-PCM": 48.0}, "energy_without_thermal_terms_by_ωB97M-V_kJ_per_mol": -36.8, "note": "By ωB97M-V, with the thermal terms, it lies under a neighbouring minimum, and so is no barrier from that side.", "centre": "Si6", "centre's_charge": 1.85, "centre's_neighbours": [{"atoms": "Si6–N5", "group": "NH(Si), which leaves", "length_ang": 1.733, "bond_order": 0.73, "charge": -1.16, "hydrogen_bonds_accepted": 1}, {"atoms": "Si6–O7", "group": "OH", "length_ang": 1.692, "bond_order": 0.64, "charge": -0.94, "hydrogen_bonds_accepted": 0, "angle_from_the_leaving_atom": 101}, {"atoms": "Si6–O8", "group": "OH", "length_ang": 1.668, "bond_order": 0.71, "charge": -0.92, "hydrogen_bonds_accepted": 0, "angle_from_the_leaving_atom": 117}, {"atoms": "Si6–O9", "group": "OH", "length_ang": 1.665, "bond_order": 0.72, "charge": -0.92, "hydrogen_bonds_accepted": 0, "angle_from_the_leaving_atom": 120}, {"atoms": "Si6–F10", "group": "F", "length_ang": 2.136, "bond_order": 0.24, "charge": -0.66, "hydrogen_bonds_accepted": 2, "angle_from_the_leaving_atom": 84}]}, {"point": "intermediate 1", "what": "an adduct", "molecules": "Si₂C₃H₁₃NO₃F⁻ + 3 H₂O", "free_energy_at_25_C_kJ_per_mol": {"ωB97M-V": 41.2, "PBE0-D3(BJ)": 45.8, "r²SCAN-D4": 37.9, "LC-ωPBE-D3(BJ)": 50.5, "ωB97M-V in C-PCM": 37.8}, "energy_without_thermal_terms_by_ωB97M-V_kJ_per_mol": -46.9, "centre": "Si6", "centre's_charge": 1.86, "centre's_neighbours": [{"atoms": "Si6–N5", "group": "NH(Si), which leaves", "length_ang": 1.75, "bond_order": 0.71, "charge": -1.16, "hydrogen_bonds_accepted": 1}, {"atoms": "Si6–O7", "group": "OH", "length_ang": 1.694, "bond_order": 0.69, "charge": -0.93, "hydrogen_bonds_accepted": 0, "angle_from_the_leaving_atom": 120}, {"atoms": "Si6–O8", "group": "OH", "length_ang": 1.754, "bond_order": 0.55, "charge": -0.9, "hydrogen_bonds_accepted": 1, "angle_from_the_leaving_atom": 95}, {"atoms": "Si6–O9", "group": "OH", "length_ang": 1.701, "bond_order": 0.66, "charge": -0.89, "hydrogen_bonds_accepted": 1, "angle_from_the_leaving_atom": 119}, {"atoms": "Si6–F10", "group": "F", "length_ang": 1.784, "bond_order": 0.45, "charge": -0.68, "hydrogen_bonds_accepted": 0, "angle_from_the_leaving_atom": 89}]}, {"point": "saddle 2", "what": "Between the two ends of its descents, H29 moves from O11 to N5.", "unstable_mode_per_cm": "1084i", "that_mode_mostly_changes": ["N5–H29", "O11–H29"], "free_energy_at_25_C_kJ_per_mol": {"ωB97M-V": 68.5, "PBE0-D3(BJ)": 66.5, "r²SCAN-D4": 53.1, "LC-ωPBE-D3(BJ)": 73.3, "ωB97M-V in C-PCM": 67.1}, "energy_without_thermal_terms_by_ωB97M-V_kJ_per_mol": -11.9, "centre": "Si6", "centre's_charge": 1.86, "centre's_neighbours": [{"atoms": "Si6–N5", "group": "NH(Si), which leaves", "length_ang": 1.876, "bond_order": 0.53, "charge": -1.05, "hydrogen_bonds_accepted": 1}, {"atoms": "Si6–O7", "group": "OH", "length_ang": 1.673, "bond_order": 0.71, "charge": -0.94, "hydrogen_bonds_accepted": 0, "angle_from_the_leaving_atom": 96}, {"atoms": "Si6–O8", "group": "OH", "length_ang": 1.696, "bond_order": 0.66, "charge": -0.89, "hydrogen_bonds_accepted": 1, "angle_from_the_leaving_atom": 89}, {"atoms": "Si6–O9", "group": "OH", "length_ang": 1.688, "bond_order": 0.69, "charge": -0.93, "hydrogen_bonds_accepted": 0, "angle_from_the_leaving_atom": 91}, {"atoms": "Si6–F10", "group": "F", "length_ang": 1.762, "bond_order": 0.46, "charge": -0.67, "hydrogen_bonds_accepted": 0, "angle_from_the_leaving_atom": 176}], "other_changing_bonds": [{"atoms": "N5–H29", "length_ang": 1.307, "bond_order": 0.42}, {"atoms": "O11–H29", "length_ang": 1.223, "bond_order": 0.43}]}, {"point": "intermediate 2", "what": "an adduct", "molecules": "Si₂C₃H₁₄NO₃F + OH⁻ + 2 H₂O", "free_energy_at_25_C_kJ_per_mol": {"ωB97M-V": 52.2, "PBE0-D3(BJ)": 53.8, "r²SCAN-D4": 42.7, "LC-ωPBE-D3(BJ)": 57.2, "ωB97M-V in C-PCM": 57.5}, "energy_without_thermal_terms_by_ωB97M-V_kJ_per_mol": -33.4, "centre": "Si6", "centre's_charge": 1.89, "centre's_neighbours": [{"atoms": "Si6–N5", "group": "NH₂(Si), which leaves", "length_ang": 1.988, "bond_order": 0.41, "charge": -0.92, "hydrogen_bonds_accepted": 0}, {"atoms": "Si6–O7", "group": "OH", "length_ang": 1.648, "bond_order": 0.76, "charge": -0.98, "hydrogen_bonds_accepted": 0, "angle_from_the_leaving_atom": 92}, {"atoms": "Si6–O8", "group": "OH", "length_ang": 1.677, "bond_order": 0.7, "charge": -0.92, "hydrogen_bonds_accepted": 0, "angle_from_the_leaving_atom": 85}, {"atoms": "Si6–O9", "group": "OH", "length_ang": 1.683, "bond_order": 0.67, "charge": -0.9, "hydrogen_bonds_accepted": 1, "angle_from_the_leaving_atom": 86}, {"atoms": "Si6–F10", "group": "F", "length_ang": 1.72, "bond_order": 0.5, "charge": -0.65, "hydrogen_bonds_accepted": 0, "angle_from_the_leaving_atom": 175}]}, {"point": "saddle 3", "what": "Between the two ends of its descents, H25 moves from O8 to O11.", "unstable_mode_per_cm": "772i", "that_mode_mostly_changes": ["O11–H25", "O8–H25"], "free_energy_at_25_C_kJ_per_mol": {"ωB97M-V": 52.5, "PBE0-D3(BJ)": 51.6, "r²SCAN-D4": 39.3, "LC-ωPBE-D3(BJ)": 56.6, "ωB97M-V in C-PCM": 59.9}, "energy_without_thermal_terms_by_ωB97M-V_kJ_per_mol": -25.6, "centre": "Si6", "centre's_charge": 1.87, "centre's_neighbours": [{"atoms": "Si6–N5", "group": "NH₂(Si), which leaves", "length_ang": 2.015, "bond_order": 0.39, "charge": -0.92, "hydrogen_bonds_accepted": 0}, {"atoms": "Si6–O7", "group": "OH", "length_ang": 1.683, "bond_order": 0.68, "charge": -0.93, "hydrogen_bonds_accepted": 0, "angle_from_the_leaving_atom": 86}, {"atoms": "Si6–O8", "group": "OH", "length_ang": 1.616, "bond_order": 0.86, "charge": -1.05, "hydrogen_bonds_accepted": 0, "angle_from_the_leaving_atom": 93}, {"atoms": "Si6–O9", "group": "OH", "length_ang": 1.697, "bond_order": 0.65, "charge": -0.9, "hydrogen_bonds_accepted": 1, "angle_from_the_leaving_atom": 85}, {"atoms": "Si6–F10", "group": "F", "length_ang": 1.739, "bond_order": 0.48, "charge": -0.66, "hydrogen_bonds_accepted": 0, "angle_from_the_leaving_atom": 172}], "other_changing_bonds": [{"atoms": "O8–H25", "length_ang": 1.186, "bond_order": 0.45}, {"atoms": "O11–H25", "length_ang": 1.236, "bond_order": 0.41}]}, {"point": "intermediate 3", "what": "an adduct", "molecules": "Si₂C₃H₁₃NO₃F⁻ + 3 H₂O", "free_energy_at_25_C_kJ_per_mol": {"ωB97M-V": 39.8, "PBE0-D3(BJ)": 43.3, "r²SCAN-D4": 32.4, "LC-ωPBE-D3(BJ)": 44.3, "ωB97M-V in C-PCM": 47.6}, "energy_without_thermal_terms_by_ωB97M-V_kJ_per_mol": -38.5, "centre": "Si6", "centre's_charge": 1.85, "centre's_neighbours": [{"atoms": "Si6–N5", "group": "NH₂(Si), which leaves", "length_ang": 2.026, "bond_order": 0.37, "charge": -0.93, "hydrogen_bonds_accepted": 0}, {"atoms": "Si6–O7", "group": "OH", "length_ang": 1.685, "bond_order": 0.68, "charge": -0.92, "hydrogen_bonds_accepted": 0, "angle_from_the_leaving_atom": 86}, {"atoms": "Si6–O8", "group": "O", "length_ang": 1.612, "bond_order": 0.85, "charge": -1.04, "hydrogen_bonds_accepted": 3, "angle_from_the_leaving_atom": 92}, {"atoms": "Si6–O9", "group": "OH", "length_ang": 1.691, "bond_order": 0.68, "charge": -0.93, "hydrogen_bonds_accepted": 0, "angle_from_the_leaving_atom": 85}, {"atoms": "Si6–F10", "group": "F", "length_ang": 1.75, "bond_order": 0.48, "charge": -0.66, "hydrogen_bonds_accepted": 0, "angle_from_the_leaving_atom": 172}]}, {"point": "saddle 4", "what": "Between the two ends of its descents, Si6–N5 breaks.", "unstable_mode_per_cm": "136i", "that_mode_mostly_changes": ["N5–Si6"], "free_energy_at_25_C_kJ_per_mol": {"ωB97M-V": 41.4, "PBE0-D3(BJ)": 45.0, "r²SCAN-D4": 34.2, "LC-ωPBE-D3(BJ)": 49.3, "ωB97M-V in C-PCM": 43.6}, "energy_without_thermal_terms_by_ωB97M-V_kJ_per_mol": -28.1, "centre": "Si6", "centre's_charge": 1.88, "centre's_neighbours": [{"atoms": "Si6–N5", "group": "NH₂(Si), which leaves", "length_ang": 2.317, "bond_order": 0.24, "charge": -0.95, "hydrogen_bonds_accepted": 0}, {"atoms": "Si6–O7", "group": "O", "length_ang": 1.601, "bond_order": 0.89, "charge": -1.04, "hydrogen_bonds_accepted": 3, "angle_from_the_leaving_atom": 86}, {"atoms": "Si6–O8", "group": "OH", "length_ang": 1.673, "bond_order": 0.69, "charge": -0.92, "hydrogen_bonds_accepted": 0, "angle_from_the_leaving_atom": 81}, {"atoms": "Si6–O9", "group": "OH", "length_ang": 1.669, "bond_order": 0.7, "charge": -0.92, "hydrogen_bonds_accepted": 0, "angle_from_the_leaving_atom": 86}, {"atoms": "Si6–F10", "group": "F", "length_ang": 1.693, "bond_order": 0.52, "charge": -0.65, "hydrogen_bonds_accepted": 0, "angle_from_the_leaving_atom": 174}]}, {"point": "the products' complex", "molecules": "SiC₃H₁₁N + SiH₂O₃F⁻ + 3 H₂O", "free_energy_at_25_C_kJ_per_mol": {"ωB97M-V": 1.5, "PBE0-D3(BJ)": -3.1, "r²SCAN-D4": -12.6, "LC-ωPBE-D3(BJ)": 8.9, "ωB97M-V in C-PCM": 1.1}, "energy_without_thermal_terms_by_ωB97M-V_kJ_per_mol": -75.5, "centre": "Si6", "centre's_charge": 1.91, "centre's_neighbours": [{"atoms": "Si6–N5", "group": "NH₂(Si), which leaves", "length_ang": 3.769, "bond_order": 0, "charge": -0.98, "hydrogen_bonds_accepted": 1}, {"atoms": "Si6–O7", "group": "O", "length_ang": 1.58, "bond_order": 0.97, "charge": -1.09, "hydrogen_bonds_accepted": 2}, {"atoms": "Si6–O8", "group": "OH", "length_ang": 1.646, "bond_order": 0.73, "charge": -0.96, "hydrogen_bonds_accepted": 0}, {"atoms": "Si6–O9", "group": "OH", "length_ang": 1.638, "bond_order": 0.75, "charge": -0.97, "hydrogen_bonds_accepted": 0}, {"atoms": "Si6–F10", "group": "F", "length_ang": 1.639, "bond_order": 0.57, "charge": -0.61, "hydrogen_bonds_accepted": 0}]}], "barrier": {"at_25_C_kJ_per_mol": {"ωB97M-V": 68.5, "PBE0-D3(BJ)": 66.5, "r²SCAN-D4": 53.1, "LC-ωPBE-D3(BJ)": 73.3, "ωB97M-V in C-PCM": 67.1}, "range_over_the_methods_kJ_per_mol": 20.2, "that_range_as_percent_of_ωB97M-V's_barrier": 30, "by_ωB97M-V_it_runs": "from the separate reactants to saddle 2", "its_parts_by_ωB97M-V_kJ_per_mol": {"energy_in_a_vacuum": -65.8, "the_continuum": 54.0, "zero_point_energy": 11.7, "thermal_enthalpy": -9.1, "minus_T_times_entropy": 77.7}, "the_same_rise_by_the_structures'_B3LYP-D4_kJ_per_mol": 82.0}, "rates": [{"celsius": 25, "barrier_by_ωB97M-V_kJ_per_mol": 68.5, "log10_of_the_rate_per_second_with_1_mol_per_L_of_etchant": {"ωB97M-V": 0.8, "PBE0-D3(BJ)": 1.1, "r²SCAN-D4": 3.5, "LC-ωPBE-D3(BJ)": -0.1, "ωB97M-V in C-PCM": 1.0}, "log10_of_the_dilute_rate_constant_from_the_separate_reactants_by_ωB97M-V_L_per_mol_s": 0.8}, {"celsius": 80, "barrier_by_ωB97M-V_kJ_per_mol": 82.0, "log10_of_the_rate_per_second_with_1_mol_per_L_of_etchant": {"ωB97M-V": 0.7, "PBE0-D3(BJ)": 1.0, "r²SCAN-D4": 3.0, "LC-ωPBE-D3(BJ)": 0.0, "ωB97M-V in C-PCM": 0.9}}], "another_path": {"mechanism": "associative: the centre takes a new group, and the bond breaks afterwards", "points": ["the reactants' complex", {"point": "saddle 5", "what": "Between the two ends of its descents, Si6–F10 forms.", "unstable_mode_per_cm": "182i", "that_mode_mostly_changes": ["Si6–F10"], "free_energy_at_25_C_kJ_per_mol": {"ωB97M-V": 79.1, "PBE0-D3(BJ)": 81.1, "r²SCAN-D4": 71.2, "LC-ωPBE-D3(BJ)": 84.4, "ωB97M-V in C-PCM": 84.9}, "energy_without_thermal_terms_by_ωB97M-V_kJ_per_mol": -1.0, "centre": "Si6", "centre's_charge": 1.83, "centre's_neighbours": [{"atoms": "Si6–N5", "group": "NH₂(Si), which leaves", "length_ang": 1.888, "bond_order": 0.48, "charge": -0.93, "hydrogen_bonds_accepted": 0}, {"atoms": "Si6–O7", "group": "OH", "length_ang": 1.661, "bond_order": 0.72, "charge": -0.93, "hydrogen_bonds_accepted": 0, "angle_from_the_leaving_atom": 94}, {"atoms": "Si6–O8", "group": "OH", "length_ang": 1.656, "bond_order": 0.71, "charge": -0.92, "hydrogen_bonds_accepted": 0, "angle_from_the_leaving_atom": 96}, {"atoms": "Si6–O9", "group": "O", "length_ang": 1.58, "bond_order": 0.97, "charge": -1.08, "hydrogen_bonds_accepted": 2, "angle_from_the_leaving_atom": 102}, {"atoms": "Si6–F10", "group": "F", "length_ang": 2.346, "bond_order": 0.18, "charge": -0.74, "hydrogen_bonds_accepted": 1, "angle_from_the_leaving_atom": 167}]}, "intermediate 3", "saddle 4", "the products' complex"], "barrier_at_25_C_kJ_per_mol": {"ωB97M-V": 79.1, "PBE0-D3(BJ)": 81.1, "r²SCAN-D4": 71.2, "LC-ωPBE-D3(BJ)": 84.4, "ωB97M-V in C-PCM": 84.9}}, "net_reaction": {"about": "That bond's reaction with the neutral reagent, between separate molecules in the continuum with no explicit water, each at 1 mol/L but for water, which is pure. Against eight measured equilibria, ωB97M-V's net reactions are 28 kJ/mol (109%) too favourable for the four in which HF replaces a borate's OH, and 6 (47%) off on average for the rest. Against the NBS tables (Wagman et al., J. Phys. Chem. Ref. Data 11, Suppl. 2, 1982), ωB97M-V in SMD hydrates a lone HF 14 kJ/mol (43%) too weakly, and a water 4 kJ/mol (16%) too strongly, which by itself makes the side with HF too high.", "smiles": "C[Si](C)(C)N[Si](O)(O)O + F >> C[Si](C)(C)N + O[Si](O)(O)F", "free_energy_at_25_C_kJ_per_mol": {"ωB97M-V": -69.4, "PBE0-D3(BJ)": -65.0, "r²SCAN-D4": -74.5, "LC-ωPBE-D3(BJ)": -62.8, "CCSD(T)": -70.8, "ωB97M-V in C-PCM": -73.1}, "energy_without_thermal_terms_by_ωB97M-V_kJ_per_mol": -57.2}, "other_saddles_or_held_points": {"about": "These are the structures' own B3LYP-D4 energies, with no thermal terms, above the reactants' complex. None is on the paths above.", "list": [{"between": ["intermediate 3", "intermediate 1"], "is_a_saddle": true, "energy_kJ_per_mol": 83.6, "changing_bonds_ang": ["N–H 1.25", "O–H 1.27"]}]}, "starts_in_the_search": 9616, "series": ["Si(OH)₃ bound to N, in which what changes is the group that leaves", "Si(OH)₃–NHSi(CH₃)₃ with each etchant"], "structures_ang": {"the separate cluster": ["C 1.426 1.243 0.426", "Si 0.857 -0.470 -0.054", "C 1.363 -1.723 1.239", "C 1.576 -0.962 -1.709", "N -0.893 -0.446 -0.171", "Si -2.024 0.796 0.048", "O -3.482 0.090 -0.260", "O -2.001 1.513 1.532", "O -1.778 2.128 -0.890", "H 2.525 1.259 0.508", "H 1.133 1.993 -0.325", "H 1.011 1.551 1.399", "H 0.973 -2.724 0.988", "H 2.461 -1.797 1.310", "H 0.973 -1.445 2.232", "H 2.676 -1.025 -1.660", "H 1.308 -0.231 -2.490", "H 1.195 -1.949 -2.024", "H -1.311 -1.348 -0.408", "H -4.280 0.628 -0.155", "H -2.039 0.931 2.305", "H -1.669 1.986 -1.842"], "the reactants' complex": ["C -3.195 0.035 -0.686", "Si -1.477 0.566 -1.208", "C -0.666 -0.826 -2.154", "C -1.554 2.114 -2.249", "N -0.506 0.970 0.212", "Si -0.417 0.112 1.704", "O 0.764 0.708 2.653", "O -1.754 0.278 2.661", "O -0.282 -1.486 1.362", "F 3.161 0.760 1.822", "O 2.299 0.599 -0.665", "O 1.950 -2.118 -0.037", "O 3.721 -1.753 2.074", "H -3.704 0.836 -0.125", "H -3.813 -0.214 -1.565", "H -3.156 -0.860 -0.042", "H 0.342 -0.545 -2.498", "H -0.575 -1.731 -1.533", "H -1.271 -1.082 -3.040", "H -0.544 2.440 -2.548", "H -2.031 2.941 -1.697", "H -2.138 1.935 -3.166", "H -0.421 1.981 0.341", "H 1.716 0.740 2.320", "H -2.610 0.049 2.271", "H 0.503 -1.768 0.818", "H 2.718 0.717 0.228", "H 1.349 0.784 -0.489", "H 2.594 -2.138 0.711", "H 2.101 -1.227 -0.431", "H 3.360 -2.045 2.924", "H 3.535 -0.771 2.034"], "saddle 1": ["C 1.616 0.803 2.044", "Si -0.124 0.351 1.521", "C -1.248 1.834 1.733", "C -0.741 -1.075 2.562", "N 0.006 -0.121 -0.168", "Si -1.274 -0.298 -1.323", "O -2.542 -0.794 -0.319", "O -1.230 -1.646 -2.304", "O -2.088 1.044 -1.878", "F 0.206 0.384 -2.705", "O 2.315 -1.306 -2.690", "O 1.211 2.723 -1.937", "O 1.460 -2.567 -0.256", "H 1.637 1.122 3.099", "H 2.010 1.631 1.432", "H 2.299 -0.056 1.935", "H -0.888 2.681 1.126", "H -1.276 2.156 2.787", "H -2.279 1.605 1.419", "H -0.102 -1.963 2.431", "H -0.723 -0.799 3.630", "H -1.775 -1.356 2.306", "H 0.850 0.268 -0.588", "H -2.412 -1.651 0.109", "H -0.549 -1.591 -2.989", "H -1.564 1.553 -2.513", "H 2.108 -1.829 -1.888", "H 1.577 -0.656 -2.737", "H 0.846 1.855 -2.238", "H 0.948 2.782 -1.006", "H 0.860 -3.305 -0.442", "H 0.865 -1.779 -0.156"], "intermediate 1": ["C -2.705 -1.842 -0.173", "Si -1.500 -0.464 -0.576", "C -2.459 1.023 -1.199", "C -0.342 -1.043 -1.927", "N -0.668 -0.115 0.927", "Si 0.295 1.278 1.370", "O -0.398 2.824 1.368", "O 0.946 1.550 -0.235", "O 1.886 1.047 1.929", "F -0.243 1.089 3.060", "O 3.470 -0.854 0.727", "O 2.930 0.478 -1.674", "O 1.133 -2.384 1.179", "H -2.174 -2.746 0.170", "H -3.298 -2.115 -1.062", "H -3.408 -1.539 0.622", "H -3.030 0.763 -2.107", "H -1.796 1.866 -1.452", "H -3.174 1.375 -0.436", "H -0.933 -1.408 -2.784", "H 0.307 -0.232 -2.286", "H 0.300 -1.869 -1.582", "H -1.220 -0.437 1.723", "H -0.886 3.009 2.183", "H 0.383 2.099 -0.796", "H 1.902 0.857 2.878", "H 3.419 -0.528 -0.200", "H 2.966 -0.158 1.214", "H 3.587 1.181 -1.785", "H 2.188 0.898 -1.153", "H 0.514 -1.619 1.088", "H 2.008 -1.983 0.987"], "saddle 2": ["C -2.290 0.751 -0.478", "Si -0.501 1.266 -0.639", "C -0.091 1.511 -2.450", "C -0.236 2.870 0.284", "N 0.567 -0.053 -0.086", "Si 1.153 -0.251 1.685", "O 1.832 -1.763 1.462", "O -0.458 -0.122 2.198", "O 2.176 1.080 1.515", "F 1.620 -0.355 3.381", "O -0.439 -2.194 -0.982", "O -1.918 -2.383 1.289", "O 2.022 -3.101 -1.036", "H -2.582 0.604 0.572", "H -2.495 -0.182 -1.026", "H -2.931 1.541 -0.903", "H -0.725 2.297 -2.893", "H 0.962 1.810 -2.583", "H -0.255 0.582 -3.021", "H -0.424 2.756 1.363", "H 0.789 3.250 0.152", "H -0.934 3.630 -0.105", "H 1.415 -0.004 -0.661", "H 1.885 -2.135 0.558", "H -0.533 -0.128 3.163", "H 2.674 1.264 2.325", "H 1.066 -2.821 -1.161", "H -1.463 -2.413 0.407", "H 0.015 -1.146 -0.544", "H -1.508 -1.593 1.698", "H -0.914 -1.978 -1.797", "H 2.523 -2.589 -1.688"], "intermediate 2": ["C -2.069 1.016 -0.346", "Si -0.265 1.411 -0.567", "C 0.134 1.738 -2.360", "C 0.281 2.844 0.484", "N 0.669 -0.096 -0.132", "Si 1.380 -0.477 1.684", "O 1.638 -2.061 1.312", "O 2.567 0.647 1.310", "O -0.143 -0.047 2.257", "F 1.993 -0.648 3.283", "O -0.053 -3.038 -0.383", "O -1.921 -2.175 1.315", "O -0.808 -2.165 -2.736", "H -2.324 0.849 0.710", "H -2.349 0.117 -0.918", "H -2.676 1.858 -0.718", "H -0.181 0.901 -3.003", "H -0.386 2.647 -2.707", "H 1.217 1.892 -2.502", "H 0.117 2.656 1.555", "H 1.346 3.075 0.328", "H -0.306 3.733 0.196", "H 1.488 -0.158 -0.746", "H 1.026 -2.485 0.613", "H 3.187 0.800 2.037", "H -0.204 -0.064 3.223", "H -0.268 -1.377 -2.894", "H -1.259 -2.557 0.661", "H 0.102 -0.910 -0.401", "H -1.448 -1.408 1.690", "H 0.011 -4.003 -0.410", "H -0.499 -2.514 -1.834"], "saddle 3": ["C -1.341 -2.083 -0.641", "Si -0.509 -0.574 -1.343", "C -1.583 0.298 -2.591", "C 1.135 -1.033 -2.099", "N -0.145 0.639 -0.038", "Si -1.240 0.816 1.644", "O -2.578 0.809 0.624", "O -0.615 -0.530 2.283", "O -0.430 2.295 1.834", "F -2.255 1.173 3.010", "O 1.499 -1.562 1.713", "O 2.324 2.635 1.508", "O 3.215 0.123 0.719", "H -2.298 -1.835 -0.161", "H -0.704 -2.595 0.094", "H -1.540 -2.788 -1.466", "H -1.773 -0.368 -3.449", "H -1.085 1.205 -2.972", "H -2.552 0.589 -2.160", "H 0.985 -1.719 -2.949", "H 1.667 -0.141 -2.470", "H 1.782 -1.539 -1.364", "H -0.133 1.569 -0.472", "H -3.408 0.940 1.104", "H 0.408 -1.036 1.960", "H -0.717 2.775 2.625", "H 0.818 0.498 0.283", "H 1.336 -2.287 1.094", "H 1.355 2.527 1.626", "H 2.636 1.748 1.214", "H 3.187 0.014 -0.243", "H 2.560 -0.566 1.083"], "intermediate 3": ["C 0.939 -0.439 -3.055", "Si -0.335 -0.615 -1.700", "C -2.035 -0.846 -2.425", "C 0.143 -2.001 -0.556", "N -0.344 0.971 -0.817", "Si -0.816 1.159 1.144", "O -2.139 0.178 0.787", "O 0.601 0.549 1.611", "O -0.942 2.807 0.789", "F -1.438 1.435 2.756", "O 1.829 1.839 3.557", "O 2.833 0.583 0.264", "O 0.561 -1.651 3.045", "H 0.689 0.393 -3.733", "H 1.939 -0.249 -2.632", "H 0.993 -1.363 -3.654", "H -2.316 0.019 -3.049", "H -2.045 -1.742 -3.068", "H -2.799 -0.973 -1.645", "H -0.571 -2.114 0.273", "H 1.147 -1.844 -0.133", "H 0.161 -2.943 -1.130", "H -0.958 1.615 -1.328", "H -2.716 0.055 1.553", "H 0.586 1.398 -0.889", "H -1.207 3.326 1.561", "H 1.194 1.934 4.280", "H 1.322 1.354 2.833", "H 2.845 -0.206 -0.295", "H 1.951 0.542 0.758", "H 0.557 -0.812 2.484", "H 0.370 -2.361 2.415"], "saddle 4": ["C -3.003 0.115 -0.533", "Si -1.502 1.177 -0.842", "C -1.457 1.733 -2.628", "C -1.461 2.670 0.277", "N -0.056 0.176 -0.526", "Si 0.886 -0.197 1.558", "O 1.698 -1.378 0.845", "O -0.721 -0.423 1.964", "O 1.444 1.373 1.457", "F 1.445 -0.351 3.148", "O 3.286 -2.934 2.245", "O 3.279 -0.759 -1.176", "O 0.332 -3.099 -0.601", "H -3.074 -0.193 0.520", "H -2.974 -0.794 -1.158", "H -3.918 0.672 -0.792", "H -2.326 2.370 -2.862", "H -0.544 2.315 -2.837", "H -1.474 0.869 -3.313", "H -1.504 2.382 1.338", "H -0.545 3.262 0.117", "H -2.323 3.323 0.060", "H 0.741 0.461 -1.102", "H 0.849 -2.463 -0.017", "H -0.841 -0.607 2.907", "H 1.307 1.832 0.619", "H 3.596 -3.584 1.597", "H 4.069 -0.361 -0.785", "H -0.227 -0.798 -0.791", "H 2.688 -0.977 -0.393", "H 2.672 -2.327 1.724", "H -0.337 -3.483 -0.017"], "the products' complex": ["C 0.070 0.526 1.327", "Si 1.519 1.144 0.325", "C 2.818 1.872 1.460", "C 0.999 2.413 -0.942", "N 2.147 -0.238 -0.578", "Si -1.133 -1.394 -2.031", "O -1.365 -2.312 -0.765", "O -1.877 0.073 -1.970", "O 0.425 -1.166 -2.483", "F -1.753 -2.099 -3.376", "O -3.056 -1.852 1.146", "O -3.625 0.563 0.071", "O 0.612 -3.148 0.779", "H 0.390 -0.238 2.055", "H -0.387 1.356 1.890", "H -0.704 0.082 0.685", "H 3.161 1.128 2.198", "H 2.417 2.738 2.012", "H 3.697 2.213 0.887", "H 0.624 3.325 -0.449", "H 1.851 2.702 -1.580", "H 0.201 2.021 -1.592", "H 2.991 -0.038 -1.120", "H 0.863 -2.382 1.314", "H 2.345 -1.065 -0.010", "H 1.053 -0.816 -1.773", "H -2.384 -2.046 0.409", "H -2.533 -1.794 1.959", "H -3.464 -0.279 0.576", "H -3.268 1.266 0.634", "H -2.516 0.252 -1.235", "H -0.118 -2.808 0.179"], "saddle 5": ["C -2.110 0.185 -2.307", "Si -0.307 0.298 -1.879", "C 0.652 1.213 -3.185", "C 0.471 -1.336 -1.473", "N -0.195 1.378 -0.384", "Si -0.427 0.719 1.369", "O -0.806 2.204 2.009", "O -1.729 -0.243 1.018", "O 0.985 0.076 1.669", "F -1.187 0.153 3.515", "O -0.522 -2.308 4.038", "O 1.355 -2.488 1.926", "O 2.897 1.014 0.122", "H -2.682 -0.349 -1.534", "H -2.546 1.190 -2.436", "H -2.225 -0.357 -3.260", "H 0.220 2.211 -3.370", "H 0.628 0.651 -4.133", "H 1.705 1.340 -2.889", "H 0.478 -1.960 -2.383", "H 1.512 -1.210 -1.139", "H -0.086 -1.874 -0.692", "H -0.835 2.171 -0.522", "H -1.067 2.075 2.938", "H -2.108 -0.572 1.851", "H 0.996 -2.905 1.130", "H -0.782 -1.360 3.865", "H 0.131 -2.496 3.330", "H 1.206 -1.496 1.788", "H 0.745 1.801 -0.390", "H 3.417 1.636 0.650", "H 2.214 0.640 0.760"]}, "run_times": ["search by a learned potential (OrbMol-v2) plus a model of solvation (32 atoms): 1,076 s on 32 vCPUs (AMD EPYC).", "convergence of saddles, with the descents to their ends, by B3LYP-D4 in C-PCM water, in PySCF, 6 runs (32 atoms): 481 to 994 s each on 16 vCPUs (AMD EPYC).", "relaxation of the lowest candidates by B3LYP-D4 in C-PCM water, in PySCF, 5 runs (32 atoms): 486 to 863 s each on 16 vCPUs (AMD EPYC).", "vibrations by B3LYP-D4 in C-PCM water, in PySCF, 10 runs (32 atoms): 637 to 1,597 s each on 32 vCPUs (AMD EPYC, Intel Xeon).", "def2-TZVPD single points in PySCF, in four functionals in SMD water, and in ωB97M-V also in C-PCM and a vacuum, 11 runs (32 atoms): 723 to 1,087 s each on 8 vCPUs (AMD EPYC, Intel Xeon).", "search by a learned potential (OrbMol-v2) plus a model of solvation, 3 runs (10 to 22 atoms): 29 to 242 s each on 16 vCPUs (AMD EPYC, Intel Xeon).", "relaxation of the lowest candidates by B3LYP-D4 in C-PCM water, in PySCF (22 atoms): 282 s on 8 vCPUs (AMD EPYC).", "vibrations by B3LYP-D4 in C-PCM water, in PySCF (22 atoms): 285 s on 16 vCPUs (AMD EPYC).", "relaxation of the lowest candidates by B3LYP-D4 in C-PCM water, in PySCF, 4 runs (2 to 16 atoms): 12 to 149 s each on 4 vCPUs (AMD EPYC, Intel Xeon).", "vibrations by B3LYP-D4 in C-PCM water, in PySCF, 4 runs (2 to 16 atoms): 7 to 258 s each on 4 vCPUs (AMD EPYC, Intel Xeon).", "search by a learned potential (OrbMol-v2) plus a model of solvation, 2 runs (2 to 8 atoms): 11 to 142 s each on 4 vCPUs (AMD EPYC).", "def2-TZVPD single points in PySCF, in four functionals in SMD water, and in ωB97M-V also in C-PCM and a vacuum, 5 runs (2 to 22 atoms): 11 to 578 s each on 4 vCPUs (AMD EPYC, Intel Xeon)."]}